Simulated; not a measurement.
{"formula": "Ca3AlN3", "space_group": "P2_1/c", "property": "doping limits", "method": {"name": "r²SCAN supercells of the charged native defects, at one k-point, corrected for their size, and set against HSE06's band edges", "program": "VASP 6.6.1, with our DFT code for the band edges and the permittivity, and pydefect 0.10.1 for the correction", "known_error": "Where two crystals' limits differed by 0.75 eV or more, the one with the lower value had reached the higher measured carrier density in 26 of 26 p-type pairs, mostly against three oxides, and 36 of 47 n-type ones, and in wide gaps the limits can be too hopeful by 0.7 eV or more."}, "notes": ["The limits are from vacancies of Ca, Al and N; interstitial Ca, Al and N; the antisites N on Ca, N on Al, Ca on N, Al on N, Al on Ca and Ca on Al. Net charges are in brackets, with any spin. With its electrons paired, each is taken at its usual charges, or, if it has none, at growing charges of both signs, up to one that is too great for it, and beyond 4 only as far as its ions' full charges lead. Unpaired electrons are tried where one of those states has a level for them. A listed state needn't be the defect's stable one anywhere in the gap, and at a high charge may include carriers that the host traps beside it. The supercell has 112 atoms, and its images lie 12.2 Å apart. There, at one mean-value k-point, away from Γ, VASP relaxed 186 defect structures with PBEsol, and then, with r²SCAN, each defect's best at each charge that it held. A relaxation stops, often at its first step in the second functional, once it is predicted to gain under 4 meV more in the first or 8 meV in the second, and that gain is counted. One that runs out of steps may have up to 50 meV left. The size correction (after Kumagai and Oba) uses a static permittivity of 15 to 22 by axis.", "A limit is the Fermi level at which the first of these native defects costs nothing, and says nothing of whether a dopant dissolves or is shallow.", "The remaining notes are on the crystal's structure and ground state.", "The gap in r²SCAN is typically 20 to 30% too narrow, by our tests."], "structure": {"cell": {"a": 6.854, "b": 6.099, "c": 9.761, "beta": 93.83}, "sites": [["Ca", "4e", 0.076, 0.1419, 0.1495], ["Ca", "4e", 0.3529, 0.7175, 0.8047], ["Ca", "4e", 0.3729, 0.2069, 0.9238], ["Al", "4e", 0.1601, 0.5904, 0.0601], ["N", "4e", 0.1033, 0.0389, 0.3823], ["N", "4e", 0.2585, 0.6242, 0.5288], ["N", "4e", 0.3397, 0.0685, 0.6762]], "relaxed_in": "r²SCAN", "starting_structure": "a calculated one from the Materials Project"}, "values": {"host_band_gap_eV": 3.64, "p_type_limit_above_valence_band_eV": 0.57, "n_type_limit_below_conduction_band_eV": 0.98, "growth_for_these_limits": "the best for each doping"}, "ground_state": {"method": "r²SCAN", "program": "our DFT code", "energy_above_hull_meV_per_atom": 0, "magnetic_order": "none"}, "notes_on_the_results": {"notes": ["Aligned by the mean electrostatic potential, HSE06's valence-band top lies 0.52 eV below r²SCAN's, and its conduction-band bottom 0.01 eV above r²SCAN's, whose gap is 3.10 eV with the supercell's settings. The chemical potentials are bounded by the crystal's competing phases, calculated in our DFT code with r²SCAN at 0 K, and by N₂ at 1000 K and 1 bar, with free energies from CODATA and the NIST-JANAF tables. Any lower form of its own formula is ignored.", "p-type limit: 0.57 eV, counted from the valence-band top into the gap. With the Fermi level there, the N vacancy (2+, spin 1/2) costs nothing. This is in the growth that favours p-type doping most, with chemical potentials, counted from the elements at 0 K, of −0.90 eV for Ca, −2.67 eV for Al and −1.03 eV for N, in equilibrium with N₂ gas at 1000 K and 1 bar and solid Ca₃N₂ from the Materials Project.", "In that growth, with the Fermi level at the valence-band top, the formation energies, in the order in which the donors would pin it, are −1.13 eV for the N vacancy (2+, spin 1/2), −1.59 eV for the N vacancy (3+), −0.75 eV for interstitial Ca (2+), −0.97 eV for interstitial Al (3+), −0.93 eV for Ca on N (4+, spin 1/2), −1.19 eV for Al on N (6+), −0.94 eV for Ca on N (5+), −0.91 eV for Al on N (5+, spin 1/2), −0.08 eV for Al on Ca (+), −0.17 eV for Ca on N (3+), −0.08 eV for Al on N (4+), 0.17 eV for the N vacancy (+), 0.64 eV for interstitial N (3+), 1.75 eV for Al on N (3+, spin 1/2), 1.36 eV for interstitial N (2+, spin 1/2), 2.41 eV for N on Ca (3+), 1.77 eV for N on Al (2+), 2.35 eV for Ca on N (2+, spin 1/2), 1.71 eV for interstitial N (+), 3.62 eV for N on Ca (2+, spin 1/2), 3.86 eV for Al on N (2+), 3.56 eV for N on Al (+, spin 1/2), 3.60 eV for N on Ca (+), 5.23 eV for Ca on N (+, spin 1) and 6.24 eV for Al on N (+, spin 1/2). Where a defect costs more at a greater charge, by these energies it never takes that charge with the Fermi level in the gap. Around the N vacancy (2+, spin 1/2), its nearest Al (at first 1.88 Å away) moves about 0.1 Å outwards, and its nearest Ca (at first 2.29 Å away) moves by under 0.05 Å on average.", "n-type limit: 0.98 eV, counted from the conduction-band bottom into the gap. With the Fermi level there, the Ca vacancy (2−) costs nothing. This is in the growth that favours n-type doping most, with chemical potentials, counted from the elements at 0 K, of −0.51 eV for Ca, −1.91 eV for Al and −1.68 eV for N, in equilibrium with solid Ca₃Al₂N₄ from the Materials Project and solid Ca₂N from the Materials Project.", "In that growth, with the Fermi level at the conduction-band bottom, the formation energies, in the order in which the acceptors would pin it, are −1.96 eV for the Ca vacancy (2−), −0.88 eV for the Al vacancy (3−), −0.50 eV for interstitial N (3−), −0.71 eV for N on Ca (5−), −0.37 eV for N on Ca (3−), −0.03 eV for N on Ca (4−, spin 1/2), 0.39 eV for N on Al (4−), 0.85 eV for N on Al (5−, spin 1/2), 1.40 eV for N on Al (6−), 1.24 eV for N on Al (3−, spin 1/2), 0.44 eV for Ca on Al (−), 1.10 eV for N on Ca (2−, spin 1/2), 1.16 eV for the Al vacancy (2−, spin 1/2), 1.29 eV for interstitial N (2−, spin 1/2), 0.91 eV for interstitial N (−), 3.08 eV for the N vacancy (3−), 2.46 eV for the N vacancy (2−, spin 1/2), 1.38 eV for the Ca vacancy (−, spin 1/2), 3.64 eV for N on Al (2−), 5.59 eV for Al on N (3−, spin 1/2), 2.40 eV for the N vacancy (−, spin 1), 7.60 eV for Ca on N (3−), 5.25 eV for Al on N (2−), 2.80 eV for N on Ca (−, spin 1), 7.16 eV for Ca on N (2−, spin 1/2), 4.64 eV for N on Al (−, spin 1/2), 5.96 eV for Al on N (−, spin 1/2) and 7.10 eV for Ca on N (−, spin 1). Where a defect costs more at a greater charge, by these energies it never takes that charge with the Fermi level in the gap. Around the Ca vacancy (2−), its 5 nearest N (at first 2.29 to 2.79 Å away) move about 0.15 Å outwards.", "HSE06 often falls short in a gap this wide. DD-RSH-CAM, a hybrid whose exact exchange follows the crystal's screening in r²SCAN, puts the band edges 4.0 eV apart, by our DFT code and without spin–orbit coupling. With its edges in place of HSE06's, the same defects would give a p-type limit of 0.87 eV and an n-type limit of 1.07 eV. In our tests on four oxides and nitrides, published n-type limits lay within about 0.2 eV of DD-RSH-CAM's, and three p-type ones between the two hybrids'.", "N on Al (4+) and N on Al (3+) are left out, since each doesn't hold that charge here, and takes electrons from the valence band or from distant atoms. Al on N (4−) is left out, since it doesn't hold that charge here, and gives electrons to the conduction band or to distant atoms. Whether a defect holds a charge was tested only in PBEsol or r²SCAN, so a state that is left out might be held with the Fermi level between r²SCAN's band edge and HSE06's. A hole or an electron in a wide orbital that is made of a band's own states is taken to move with that band's edge from r²SCAN to HSE06. The formation energies above include that change, which is 0.52 eV for N on Ca (2+, spin 1/2), 0.03 eV for the N vacancy (3−) and 0.52 eV for the Ca vacancy (−, spin 1/2)."]}, "run_times": {"this_property": ["Our DFT code, r²SCAN single point (28 atoms, 24 k-points): 16 s on 4 vCPUs (AMD EPYC).", "Our DFT code, HSE06 single point with band energies (28 atoms, 18 k-points, bands at 6 k-points): 2.1 min on 16 vCPUs (AMD EPYC).", "Our DFT code, r²SCAN single point with band energies (28 atoms, 48 k-points, bands at 4 k-points): 11 s on 16 vCPUs (AMD EPYC).", "Our DFT code, r²SCAN DFPT Γ-point phonons, permittivity and Born charges with their ground state (28 atoms, 24 k-points, further k-points of its own for the field's response): 81 s on 16 vCPUs (AMD EPYC).", "pydefect, finite-size charge corrections, 243 runs: 2 to 5 s each on 4 vCPUs, summing to 11 min.", "Our DFT code, r²SCAN DFPT permittivity and Born charges with their ground state (28 atoms, 24 k-points, further k-points of its own for the field's response): 89 s on 4 vCPUs (Intel Xeon Platinum 8488C).", "Our DFT code, RPA@r²SCAN dielectric matrix at one q-point with its ground state (28 atoms, 2 k-points, 1,698 empty bands, 150 eV screening cutoff): 44 s on 16 vCPUs (AMD EPYC).", "Our DFT code, DD-RSH-CAM single point (28 atoms, 18 k-points): 84 s on 16 vCPUs (AMD EPYC).", "Our DFT code, DD-RSH-CAM's screened stand-in single point with band energies (28 atoms, 18 k-points, bands at 6 k-points): 3.4 min on 16 vCPUs (AMD EPYC).", "Its runs, timed or not, include those on the perfect crystal, and any on an element, but not those behind its hull of competing phases."]}}